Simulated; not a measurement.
{"formula": "Ba3Sc2TaO9", "space_group": "P-3m1", "property": "magnetic ordering temperature, exchange couplings and magnons", "method": {"name": "r²SCAN linear response, with a classical Monte Carlo", "program": "The DFT code and UppASD 6.0.2"}, "notes": ["These values belong to the calculated collinear order, which may well not be the real one, and another order would have others.", "The spins are turned slightly, with all the electrons free to relax, and the energy is mapped on E = −Σ J e·e over pairs of unit vectors, so a positive J favours parallel spins.", "The Curie–Weiss temperature is much rougher than an ordering temperature, and can have the wrong sign where couplings compete.", "A coupling's neighbours are the number of such pairs that an atom of its first site has, on average.", "An element's sites are numbered as they come in the structure.", "The values leave out spin–orbit coupling.", "The remaining notes are on the crystal's structure and ground state.", "r²SCAN can give a metal moments that are too large, or that the real one lacks, and can choose the wrong order."], "caution": "Some of these results are doubtful; see the notes after them.", "structure": {"cell": {"a": 5.843, "c": 7.201}, "sites": [["Ba", "1a", 0, 0, 0], ["Ba", "2d", "1/3", "2/3", 0.3292], ["Sc", "2d", "1/3", "2/3", 0.8308], ["Ta", "1b", 0, 0, 0.5], ["O", "3e", 0.5, 0, 0], ["O", "6i", 0.1612, 0.8388, 0.6593]], "relaxed_in": "r²SCAN", "starting_structure": "a calculated one from the Alexandria database"}, "values": {"curie_temperature_K": 135, "mean_field_temperature_K": 226, "curie_weiss_temperature_K": 226, "model_keeps_the_order": true, "magnon_bandwidth_meV": 627, "spin_wave_stiffness_meV_Å2": 718, "exchange_stiffness_pJ_per_m": 1.3, "mean_spins_with_what_they_induce_μB": {"O1": 0.33}, "chief_couplings": [{"pair": "O1–O1", "distance_Å": 2.92, "neighbours": 4, "J_meV": 12.7}, {"pair": "O1–O1", "distance_Å": 5.06, "neighbours": 4, "J_meV": -3.8}, {"pair": "O1–O1", "distance_Å": 5.84, "neighbours": 4, "J_meV": 5.0}, {"pair": "O1–O1", "distance_Å": 5.84, "neighbours": 2, "J_meV": 1.4}, {"pair": "O1–O1", "distance_Å": 7.73, "neighbours": 8, "J_meV": -0.6}, {"pair": "O1–O1", "distance_Å": 8.76, "neighbours": 4, "J_meV": 1.2}, {"pair": "O1–O1", "distance_Å": 8.8, "neighbours": 4, "J_meV": 0.4}, {"pair": "O1–O1", "distance_Å": 8.8, "neighbours": 4, "J_meV": 0.0}]}, "ground_state": {"method": "r²SCAN", "program": "dft", "energy_above_hull_meV_per_atom": 31, "magnetic_order": "ferromagnetic", "kind_of_order_is_decided_in_this_method": false}, "notes_on_the_results": {"notes": ["No d or f shell in it has a moment of over 0.25 μB, so the model takes the atoms with the largest moments for its spins. Such moments needn't act as rigid spins, so its temperatures may be far off.", "An oxide or a halide without a gap is often a false metal, whose couplings can be far from the real crystal's.", "In this calculation it is a metal.", "All of one atom's couplings add up to: O1 +58.5 meV. The model fades them out between 12 and 24 Å, and each sum is of the faded ones, though the chief couplings are given whole.", "In the model this order is stable against every small turn, so no spiral, canting or other order lies lower.", "Moments this small change their size as they turn, which the model leaves out, so the temperatures may be wrong by a factor of two or more.", "The magnons are from linear spin-wave theory without anisotropy. Their stiffness is the geometric mean of three principal values that run from 310 to 1100 meV Å². The higher magnons would be broadened by the electrons' spin flips. The model holds these small moments at a fixed size, so its magnons may be far off.", "The response is on a k-mesh of 525 points, with a smearing of 0.1 eV.", "A metal's distant couplings converge slowly. In our test on 142 metals of up to 16 atoms, by the force theorem, a k-mesh 1.5 times as fine, with the couplings faded out by 36 Å, changed the mean-field temperature by a median 1%. It changed those stiffnesses and magnon speeds that we would give as values by a median 3%, and one in ten by over 14%, and it reversed the order's stability against small turns in 9 of the metals.", "The remaining notes are on the crystal's structure and ground state.", "The magnetic order is undecided, since the lowest states are too close to rank with confidence.", "The ground state's Fermi level lies about 0.2 eV below a gap of about 3.7 eV, with 1 hole between them for every 15 atoms. The crystal's carriers and moments are those of holes in its anions' p bands. A functional without exact exchange spreads such holes too far, and so can a hybrid on the same symmetric structure. A real crystal would probably trap them, on single anions or in bonds between two, and not be a magnetic metal."]}, "run_times": {"this_property": ["r²SCAN single point (15 atoms, 100 k-points, spin-polarised, light settings): 11 s on 4 vCPUs (AMD EPYC).", "r²SCAN single point with exchange couplings (15 atoms, 525 k-points, spin-polarised): 5.0 min on 8 vCPUs (Intel Xeon).", "UppASD, classical Heisenberg Monte Carlo temperature scan with the model's ground state and spin waves (3 spins and 1,245 couplings per cell, supercells of some thousands of spins): 8.3 min on 2 vCPUs (AMD EPYC).", "Together these used 58 vCPU-minutes."]}}